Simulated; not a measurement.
{"formula": "NiTeF2", "space_group": "R-3m", "property": "lattice thermal conductivity", "of": {"temperature_K": 300}, "method": {"name": "harmonic phonons by finite displacements in r²SCAN+U+rVV10", "program": "Our DFT code for the forces and phonopy 4.13 for the interpolation, with our own scripts for the force constants and sums", "known_error": "In our tests of r²SCAN, 11 of 136 crystals with a measured structure had an imaginary mode, and in 7 crystals whose lowest mode was at 20i to 73i cm⁻¹, VASP's lay within 9 cm⁻¹ of it."}, "notes": ["The electrons are smeared by 0.15 eV, which weakens any anomaly that comes from the Fermi surface.", "The k-points can move a metal's low modes far: in our tests a denser mesh raised one by half in one metal, and made a large imaginary one real in another.", "Wavevectors q are in the reciprocal axes of the conventional cell.", "The values leave out spin–orbit coupling.", "The remaining notes are on the crystal's structure and ground state.", "r²SCAN+U+rVV10 can choose the wrong magnetic order, or give one to a crystal that really has none."], "caution": "Some of these results are doubtful; see the notes after them.", "values": {"conductivity_W_per_m_K": null}, "structure": {"cell": {"a": 3.098, "c": 26.896}, "sites": [["Ni", "3a", 0, 0, 0], ["Te", "3b", 0, 0, 0.5], ["F", "6c", 0, 0, 0.3687]], "relaxed_in": "r²SCAN+U+rVV10 (U = 2.4 eV on Ni)", "starting_structure": "a calculated one from the Alexandria database"}, "ground_state": {"method": "r²SCAN+U+rVV10", "program": "our DFT code", "energy_above_hull_meV_per_atom": 240, "magnetic_order": "ferromagnetic", "kind_of_order_is_decided_in_this_method": false}, "notes_on_the_results": {"notes": ["No conductivity was calculated, since the Boltzmann equation needs every phonon to be real.", "The imaginary modes weren't calculated again with more k-points, although too few can make one where the bands are steep.", "There are imaginary modes at 8 of the 8 wavevectors that were calculated. The lowest calculated mode is 72i cm⁻¹ at q = (0, 1/4, 1/2). It has 100% of its kinetic energy on Te, and moves the atoms mostly perpendicular to c. Te moves furthest. So the crystal, as calculated, would distort at 0 K, unless zero-point motion prevents it. Heat can make such a structure stable, which harmonic phonons can't show.", "r²SCAN can invent an imaginary mode in a magnetic metal: in our test it gave a stable ferromagnet (hcp Co) a large one, in two programs. But 13% of the modes in its spectrum are imaginary, against 1% in that test.", "The remaining notes are on the crystal's structure and ground state.", "The magnetic order is undecided, since the lowest states are too close to rank with confidence.", "The crystal comes out as a metal with its U, which suits insulators: a U favours moments, and an order of charges or orbitals that would open a gap can be missed."]}, "run_times": {"this_property": ["Our DFT code, r²SCAN+U+rVV10 single point, 34 runs (spin-polarised): from 26 s (4 atoms, 3,136 k-points) to 9.6 min (16 atoms, 784 k-points) on 16 vCPUs (Intel Xeon), summing to 2.6 h.", "phonopy, phonon spectrum and thermal properties from given force constants (4 atoms): 2 s on 4 vCPUs (AMD EPYC).", "phonopy, phonon density of states from given force constants (4 atoms): 1 s on 4 vCPUs (AMD EPYC).", "Together these used 42 vCPU-hours."]}}